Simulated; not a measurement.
{"formula": "CuSe", "space_group": "P6_3/mmc", "property": "relaxed structure and ground state", "method": {"name": "r²SCAN+D3", "program": "dft", "in_general": "The crystal is relaxed with density functional theory in a plane-wave PAW code, using r²SCAN+D3, with spin. That is r²SCAN, a meta-GGA functional, with the D3(BJ) correction for dispersion forces. DFT starts from a learned potential's guess (PET-MAD or PET-OMat) where that lies near the starting structure, and from the starting structure too where the guess goes far. A few collinear magnetic orders are tried wherever a moment survives, and the relaxation keeps the starting symmetry unless such an order lowers it. All this is at 0 K, for perfectly ordered crystals, without zero-point energy, spin–orbit coupling or a Hubbard U. D3 adds an attraction between pairs of atoms, whose strength goes by their elements and their numbers of neighbours. It is used with Becke–Johnson damping and without its three-body term. D4 has one, but its pair terms differ too, since they depend on charges and have other fitted numbers. In the binding between layers, chains or molecules, that difference outweighed the triples in about half of 38 crystals that we compared. For some elements the pairs' strength can change abruptly with the number of neighbours, which put steps of up to 75 meV per atom in the energies of their measured crystals as we scaled the cells. Such steps turned up with Cr, Mn, Fe, Co, Ni, Ge, Mo, Tc, Ru, Pd, In, Sn, W, Re, Tl and Pb, though seldom with some of them."}, "values": {"volume_Å3_per_atom": 19.49, "density_g_per_cm3": 6.07, "formation_energy_eV_per_atom": -0.149, "band_gap_eV": 0.0, "magnetic_order": "none"}, "structure": {"cell": {"a": 3.961, "c": 17.209}, "sites": [["Cu", "2c", "1/3", "2/3", 0.25], ["Cu", "4f", "1/3", "2/3", 0.6078], ["Se", "2d", "1/3", "2/3", 0.75], ["Se", "4e", 0, 0, 0.0695]], "relaxed_in": "r²SCAN+D3", "starting_structure": "a calculated one from the Materials Project", "before_relaxation": {"space_group": "P6_3/mmc", "cell": {"a": 4.021, "c": 17.485}, "sites": [["Cu", "2c", "1/3", "2/3", 0.25], ["Cu", "4f", "1/3", "2/3", 0.6077], ["Se", "2d", "1/3", "2/3", 0.75], ["Se", "4e", 0, 0, 0.0695]]}}, "notes_on_the_results": {"notes": ["Relaxed CuSe: space group P6_3/mmc, 12 atoms in the primitive cell, 19.49 Å³ per atom, 6.07 g/cm³", "Neighbours: Cu1 has 3 Se at 2.29 Å [CuSe₃ trigonal plane]. Cu2 has 4 Se (3 at 2.38 and 1 at 2.45 Å) [CuSe₄ tetrahedron, angles 106 to 113°]. Se1 has 5 Cu (3 at 2.29 and 2 at 2.45 Å). Se2 has 3 Cu at 2.38 Å and 1 Se at 2.39 Å. The shortest Cu–Cu distance is 3.35 Å.", "Formation energy: −0.149 eV per atom, from fcc Cu (space group Fm-3m) and trigonal Se (space group P3_121).", "Magnetism: no moments. No lower state came from starting with parallel spins.", "Band gap (r²SCAN+D3): none, so it is a metal. Its electrons could fill whole bands, but these overlap the next by at least 1.59 eV. The density of states at the Fermi level, averaged over about 0.1 eV, is 0.28 per eV per atom."]}, "run_times": {"this_calculation": ["r²SCAN+D3 single point, 5 runs (12 atoms): from 20 s (162 k-points, light settings) to 67 s (72 k-points, spin-polarised) on 4 vCPUs, summing to 3.2 min.", "r²SCAN+D3 relaxation, 2 runs (12 atoms): 23 s (300 k-points, 5 steps) and 52 s (441 k-points, 4 steps) on 16 vCPUs.", "r²SCAN+D3 single point with band energies (12 atoms, 300 k-points, bands at 114 k-points): 11 s on 16 vCPUs (AMD EPYC).", "s-dftd3, D3 dispersion energies at several volumes (12 atoms): 1 s on 4 vCPUs (AMD EPYC).", "Together these used 36 vCPU-minutes."]}}